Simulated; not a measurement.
{"series": "Impurities in place of the oxide's cation at interface 1, in a stack of amorphous SiO₂ between Ru(0001) electrodes with 1.1 more O per nm², by the element", "what_changes": "the element", "about": "These values are gathered from the members' own records, and the series may have further members that aren't given here. A pair of members is compared in the methods that have both. The methods disagree on it if two put it in opposite orders, each by more than any stated margin, and it's otherwise too close to tell if one is within that margin. Signs are counted likewise. A percentage is null where the mean size is within the margin. Agreement between methods doesn't show that they're right.", "quantities": [{"quantity": "the formation energy at the electrode's Fermi level, with atoms from their elements, in eV", "methods_and_checks": ["Plane-wave PAW DFT, with waves that fade out about a cutoff of 510 eV and end at 561, a shifted 2×2×1 k-mesh and 0.2 eV of Gaussian smearing, extrapolated to none. The meta-GGA r²SCAN relaxed all the atoms, and so did the screened hybrid HSE06 for a defect that was put over 3.5 Å into the oxide. The other values, with the meta-GGA LAK's and the GGA PBEsol's, are single points on r²SCAN's structures. Each functional's last run had a search for lower electronic states, and a free spin unless a note says otherwise. A hybrid gives the oxide the widest gap of these, and is the least suited to the metal. Against 10 measured barriers for electrons, in stacks with stoichiometric interfaces, HSE06 was 1.34 eV off on average (42% of their size), mostly too low. That failed our check, as it did no better between like cases than predicting no change. Against 8 measured barriers for electrons, in stacks with oxidised interfaces, HSE06 was 0.80 eV off on average (25% of their size), mostly too low. That failed our check, as it did no better between like cases than predicting no change. A defect's shift of the barrier had the measured sign in 9 of 9 cases in HSE06, as a median over sites, though 7 of those medians were under 0.1 eV. No formation energy or size of a shift was checked. The cell is neutral, so any charge on the defect comes from the electrodes, whose Fermi level sets it. Every value is for this cell's 10.5 × 10¹³ defects per cm², with no correction to a lone defect. Inside the oxide that density favours smaller charges, lowers a positive defect's levels and raises a negative one's. No value has vibrations or temperature. The site lies 2.7 Å from the electrode's outer plane at interface 1, where Si127 had four O."], "members": [{"member": "Al", "note": "The barrier's shift is this form's, and not the defect's in general. In r²SCAN another form, in which no atom has left its site, is 0.21 eV higher, and at this cell's density shifts it by +0.80 eV instead of +0.50. With a free spin HSE06 makes a false magnet of this electrode (0.32 μB on its average atom), so its values here have no spin.", "HSE06": -0.43, "LAK": -0.57, "r²SCAN": -0.49, "PBEsol": -0.35}, {"member": "La", "note": "In r²SCAN O181 has left its site, 2.0 Å from the electrode's outer plane at interface 1, for a place 1.9 Å away and 1.2 Å from the electrode's outer plane at interface 1. So the values are of the defect together with that rearrangement. With a free spin HSE06 makes a false magnet of this electrode (0.32 μB on its average atom), so its values here have no spin.", "HSE06": -1.84, "LAK": -1.77, "r²SCAN": -1.85, "PBEsol": -1.93}, {"member": "Mg", "note": "The barrier's shift is this form's, and not the defect's in general. In r²SCAN another form is 0.01 eV higher, and at this cell's density shifts it by +1.18 eV instead of +1.32. With a free spin HSE06 makes a false magnet of this electrode (0.32 μB on its average atom), so its values here have no spin.", "HSE06": 0.89, "LAK": 0.61, "r²SCAN": 0.74, "PBEsol": 0.7}, {"member": "Nb", "note": "With a free spin HSE06 makes a false magnet of this electrode (0.32 μB on its average atom), so its values here have no spin.", "HSE06": -0.04, "LAK": -0.02, "r²SCAN": 0.09, "PBEsol": 0.04}, {"member": "Ru", "note": "In r²SCAN O181 has left its site, 2.0 Å from the electrode's outer plane at interface 1, for a place 3.3 Å away and 1.5 Å from the electrode's outer plane at interface 1. O165 also moved by over 1.7 Å. So the values are of the defect together with that rearrangement. In HSE06 the search met a lower electronic state that the run didn't take. The defect's forces on r²SCAN's structure reach 0.8 eV/Å in HSE06, so a relaxation of its own would lower that energy. With a free spin HSE06 makes a false magnet of this electrode (0.32 μB on its average atom), which its values here include. In HSE06 and LAK the spins of far atoms differ from the clean stack's, which adds noise to that energy.", "HSE06": 5.15, "LAK": 4.47, "r²SCAN": 4.95, "PBEsol": 4.52}, {"member": "Ti", "note": "The barrier's shift is this form's, and not the defect's in general. In r²SCAN another form is 0.10 eV higher, and at this cell's density shifts it by +0.09 eV instead of +0.24. With a free spin HSE06 makes a false magnet of this electrode (0.32 μB on its average atom), so its values here have no spin.", "HSE06": -1.19, "LAK": -1.06, "r²SCAN": -1.05, "PBEsol": -1.04}, {"member": "Y", "note": "The barrier's shift is this form's, and not the defect's in general. In r²SCAN another form is 0.10 eV higher, and at this cell's density shifts it by −0.07 eV instead of +0.61. With a free spin HSE06 makes a false magnet of this electrode (0.32 μB on its average atom), so its values here have no spin. In LAK the spins of far atoms differ from the clean stack's, which adds noise to that energy.", "HSE06": -1.7, "LAK": -1.45, "r²SCAN": -1.64, "PBEsol": -1.75}], "agreement": {"margin": 0.05, "all methods": {"on_each_member's_sign": {"agree": 6, "disagree": 0, "too_close_to_tell": 1}, "on_each_pair's_order": {"agree": 21, "disagree": 0}}, "LAK against HSE06": {"on_each_member's_sign": {"agree": 6, "disagree": 0, "too_close_to_tell": 1}, "on_each_pair's_order": {"agree": 21, "disagree": 0}, "mean_difference": -0.09, "mean_absolute_difference_as_percent_of_the_mean_size": 14.0, "mean_absolute_difference_in_changes_between_members_as_percent_of_their_mean_size": 14.0}, "r²SCAN against HSE06": {"on_each_member's_sign": {"agree": 6, "disagree": 0, "too_close_to_tell": 1}, "on_each_pair's_order": {"agree": 21, "disagree": 0}, "mean_difference": -0.0129, "mean_absolute_difference_as_percent_of_the_mean_size": 6.7, "mean_absolute_difference_in_changes_between_members_as_percent_of_their_mean_size": 6.2}, "PBEsol against HSE06": {"on_each_member's_sign": {"agree": 6, "disagree": 0, "too_close_to_tell": 1}, "on_each_pair's_order": {"agree": 21, "disagree": 0}, "mean_difference": -0.0929, "mean_absolute_difference_as_percent_of_the_mean_size": 11.3, "mean_absolute_difference_in_changes_between_members_as_percent_of_their_mean_size": 11.2}}}, {"quantity": "the shift of the electron barrier at the nearer interface, in eV", "methods_and_checks": ["Plane-wave PAW DFT, with waves that fade out about a cutoff of 510 eV and end at 561, a shifted 2×2×1 k-mesh and 0.2 eV of Gaussian smearing, extrapolated to none. The meta-GGA r²SCAN relaxed all the atoms, and so did the screened hybrid HSE06 for a defect that was put over 3.5 Å into the oxide. The other values, with the meta-GGA LAK's and the GGA PBEsol's, are single points on r²SCAN's structures. Each functional's last run had a search for lower electronic states, and a free spin unless a note says otherwise. A hybrid gives the oxide the widest gap of these, and is the least suited to the metal. Against 10 measured barriers for electrons, in stacks with stoichiometric interfaces, HSE06 was 1.34 eV off on average (42% of their size), mostly too low. That failed our check, as it did no better between like cases than predicting no change. Against 8 measured barriers for electrons, in stacks with oxidised interfaces, HSE06 was 0.80 eV off on average (25% of their size), mostly too low. That failed our check, as it did no better between like cases than predicting no change. A defect's shift of the barrier had the measured sign in 9 of 9 cases in HSE06, as a median over sites, though 7 of those medians were under 0.1 eV. No formation energy or size of a shift was checked. The cell is neutral, so any charge on the defect comes from the electrodes, whose Fermi level sets it. Every value is for this cell's 10.5 × 10¹³ defects per cm², with no correction to a lone defect. Inside the oxide that density favours smaller charges, lowers a positive defect's levels and raises a negative one's. No value has vibrations or temperature. The site lies 2.7 Å from the electrode's outer plane at interface 1, where Si127 had four O."], "members": [{"member": "Al", "note": "The barrier's shift is this form's, and not the defect's in general. In r²SCAN another form, in which no atom has left its site, is 0.21 eV higher, and at this cell's density shifts it by +0.80 eV instead of +0.50. With a free spin HSE06 makes a false magnet of this electrode (0.32 μB on its average atom), so its values here have no spin.", "HSE06": 0.51, "LAK": 0.49, "r²SCAN": 0.5, "PBEsol": 0.51}, {"member": "La", "note": "In r²SCAN O181 has left its site, 2.0 Å from the electrode's outer plane at interface 1, for a place 1.9 Å away and 1.2 Å from the electrode's outer plane at interface 1. So the values are of the defect together with that rearrangement. With a free spin HSE06 makes a false magnet of this electrode (0.32 μB on its average atom), so its values here have no spin.", "HSE06": 0.34, "LAK": 0.28, "r²SCAN": 0.29, "PBEsol": 0.31}, {"member": "Mg", "note": "The barrier's shift is this form's, and not the defect's in general. In r²SCAN another form is 0.01 eV higher, and at this cell's density shifts it by +1.18 eV instead of +1.32. With a free spin HSE06 makes a false magnet of this electrode (0.32 μB on its average atom), so its values here have no spin.", "HSE06": 1.35, "LAK": 1.29, "r²SCAN": 1.32, "PBEsol": 1.3}, {"member": "Nb", "note": "With a free spin HSE06 makes a false magnet of this electrode (0.32 μB on its average atom), so its values here have no spin.", "HSE06": -0.23, "LAK": -0.21, "r²SCAN": -0.22, "PBEsol": -0.21}, {"member": "Ru", "note": "In r²SCAN O181 has left its site, 2.0 Å from the electrode's outer plane at interface 1, for a place 3.3 Å away and 1.5 Å from the electrode's outer plane at interface 1. O165 also moved by over 1.7 Å. So the values are of the defect together with that rearrangement. In HSE06 the search met a lower electronic state that the run didn't take. The defect's forces on r²SCAN's structure reach 0.8 eV/Å in HSE06, so a relaxation of its own would lower that energy. With a free spin HSE06 makes a false magnet of this electrode (0.32 μB on its average atom), which its values here include. In HSE06 and LAK the spins of far atoms differ from the clean stack's, which adds noise to that energy.", "HSE06": 0.79, "LAK": 0.77, "r²SCAN": 0.74, "PBEsol": 0.65}, {"member": "Ti", "note": "The barrier's shift is this form's, and not the defect's in general. In r²SCAN another form is 0.10 eV higher, and at this cell's density shifts it by +0.09 eV instead of +0.24. With a free spin HSE06 makes a false magnet of this electrode (0.32 μB on its average atom), so its values here have no spin.", "HSE06": 0.24, "LAK": 0.24, "r²SCAN": 0.24, "PBEsol": 0.23}, {"member": "Y", "note": "The barrier's shift is this form's, and not the defect's in general. In r²SCAN another form is 0.10 eV higher, and at this cell's density shifts it by −0.07 eV instead of +0.61. With a free spin HSE06 makes a false magnet of this electrode (0.32 μB on its average atom), so its values here have no spin. In LAK the spins of far atoms differ from the clean stack's, which adds noise to that energy.", "HSE06": 0.64, "LAK": 0.59, "r²SCAN": 0.61, "PBEsol": 0.61}], "agreement": {"margin": 0.02, "all methods": {"on_each_member's_sign": {"agree": 7, "disagree": 0}, "on_each_pair's_order": {"agree": 21, "disagree": 0}}, "LAK against HSE06": {"on_each_member's_sign": {"agree": 7, "disagree": 0}, "on_each_pair's_order": {"agree": 21, "disagree": 0}, "mean_difference": -0.0271, "mean_absolute_difference_as_percent_of_the_mean_size": 5.6, "mean_absolute_difference_in_changes_between_members_as_percent_of_their_mean_size": 6.4}, "r²SCAN against HSE06": {"on_each_member's_sign": {"agree": 7, "disagree": 0}, "on_each_pair's_order": {"agree": 21, "disagree": 0}, "mean_difference": -0.0229, "mean_absolute_difference_as_percent_of_the_mean_size": 4.4, "mean_absolute_difference_in_changes_between_members_as_percent_of_their_mean_size": 4.9}, "PBEsol against HSE06": {"on_each_member's_sign": {"agree": 7, "disagree": 0}, "on_each_pair's_order": {"agree": 21, "disagree": 0}, "mean_difference": -0.0343, "mean_absolute_difference_as_percent_of_the_mean_size": 6.8, "mean_absolute_difference_in_changes_between_members_as_percent_of_their_mean_size": 9.8}}}]}